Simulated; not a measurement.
{"what": "Modifying a surface, as before an etch: added H, on bare Ag(111)", "coverage": "24 H atoms in the cell, which is 27.8 per nm², or 2 for each (1×1) cell of the unreconstructed face", "series": "The coverage changes, through 1, 3, 4, 6, 9, 12, 18 and 24 in the cell.", "method": "Plane-wave PAW DFT in our DFT code, with a smooth cutoff centred on 570 eV, a shifted 4×4 mesh, a dipole correction, and Gaussian smearing of 0.2 eV, extrapolated to zero. Slabs and gases were relaxed in r²SCAN+rVV10. RPBE and rev-vdW-DF2 are single points on the r²SCAN+rVV10 structures and lattice, and of those only rev-vdW-DF2 has dispersion. The cell keeps the untreated lattice, so a modified layer can be strained. Energies have no zero-point, thermal or spin–orbit terms, and none is a barrier. Each slab's energy had a search for lower electronic states, spin-polarised ones included. Each gas is the lowest of a few shapes, in each functional's own lowest spin, which needn't be the measured ground state.", "starting_surface": "Ag₆₀, over 86.3 Å². The slab was cut from the bulk crystal, with 5 atomic layers. The lowest 2 are held at the bulk's places.", "search": "Basin hopping with short anneals, on the learned potentials PET-MAD-XS and PET-MAD-S (1.6), which have no spin, tried 26,447 structures, with the added atoms on the surface, in its bonds and beneath it. From the lowest, 200 more were tried on another learned potential. In at least one round the lowest there didn't count, as part of its layer had come off or stood too high. The lowest structures with other added elements were also tried here, first on a learned potential. The surface's own atoms could move, but none was added or lost. A structure didn't count if a molecule had come off (but for a hydride that hydrogen bonds hold), if two like added atoms had bonded, if one lay among the held atoms, or if it stood over 6 Å above the starting top. DFT calculated 20 of them and relaxed 9, with PET-MAD-S choosing the optimiser's steps. DFT ranked them without spin, apart from the few that had a search for lower states. The lowest in this cell needn't be the real surface's form, nor one that it can reach.", "known_errors": "This kind's check against measurements passed for structures, and missed for energies and levels. In r²SCAN+rVV10, 25 bond lengths of adatoms on metals, Si and Ge were off by a mean 1.3% (0.03 Å), and the commonest site was right in all 30 layers, though for I on Ni(100) the lowest structure was a rebuilt one, and not the measured overlayer. It overbound H, O, Cl and I on metals by a mean 12% of the bond to the free atom (0.41 eV in 14 cases, against a mark of 8%), and by 28% in the four with a halogen. On those 14, rev-vdW-DF2 erred by 12% and RPBE by 5%. They take the lowest calculated coverage, which can be below the measured one. In r²SCAN+rVV10, eight changes of a work function, ionisation energy or electron affinity were off by a mean 38% (0.51 eV, against a mark of 25%), and 11 of 12 measured signs were right. The largest error was 87% (2.6 eV), for O on diamond, where the search found a rebuilt layer that the real surface needn't have. Against nine measured enthalpies of reactions among main-group gases, the bare electronic energies were off by a mean 2% (0.16 eV) in r²SCAN+rVV10, 8% in RPBE, 5% in rev-vdW-DF2 and 2% in HSE06. Against four of tungsten's fluorides, which also lack spin–orbit coupling, r²SCAN+rVV10 overbound by a mean 7% (0.9 eV). Removal energies haven't been checked against measurements, and aren't etch rates. They can jump by several eV between coverages, with how well the hole heals. Of about 1,600 whose remaining atoms another calculation also reached, a fifth were over 10% lower with the rest in its lowest known form. RPBE's removal energies can be far below the others'. In one test each on Si, TiN and HfO₂, relaxing the slabs in RPBE at its own volume raised them by 1, 5 and 19% (up to 0.65 eV), which closed under a fifth of that difference. A second search, twice as hard and from another seed, ended over 0.05 eV a cell above or below the first in 3 of 78 plain overlayers, and in 33 of 76 rebuilt layers. Those 33 differed by a median 3% of the mean reaction energy (0.04 eV), and four by over 10%. On the same structures and one k-point, VASP differed from our DFT code by a mean 0.7% in both 173 reaction energies (0.01 eV) and 100 removal energies (0.03 eV). Lower structures can still have been missed. A rebuilt layer's shift of levels depends on the structure that its search ended in, which all the methods share. In 76 such layers a second search moved it by a mean 22% (0.24 eV) in r²SCAN+rVV10, and by up to 2 eV, with a change of sign. It moved 78 plain overlayers' shifts by a mean 4%, and seven of those by 0.05 to 0.5 eV. ", "lowest_structure_in_r²SCAN+rVV10": "Back bonds broken in the cell: 36. Added atoms that lie beneath a neighbour: 12.", "reaction_energies_eV (negative is downhill)": [{"reaction": "1/2 H₂(g) → H(surface)", "mean_from_the_starting_surface": {"r²SCAN+rVV10": 0.33, "RPBE": 0.55, "rev-vdW-DF2": 0.41}, "methods_on_its_sign": "they agree", "mean_from_18_to_24_in_the_cell": {"r²SCAN+rVV10": 0.48, "RPBE": 0.79, "rev-vdW-DF2": 0.56}}, {"reaction": "H(g) → H(surface)", "mean_from_the_starting_surface": {"r²SCAN+rVV10": -2.0, "RPBE": -1.73, "rev-vdW-DF2": -2.02}, "methods_on_its_sign": "they agree"}], "taking_off_an_atom": {"about": "The energy to take one atom of the surface into the gas, alone or with ligands from within 5 Å. PET-MAD-S ranked up to 12 unlike atoms that have enough within that reach, mostly with only their own and the nearest others, and DFT relaxed what the easiest of those left behind. That had no further search, so each value is an upper bound on its reaction's energy in this cell. A lone atom was taken from a modified site. Bonds and moves are net changes, since a like atom can drop into the hole. Only these products were tried.", "from_this_surface": [{"leaves_as": "Ag(g)", "its_unpaired_electrons_in_r²SCAN+rVV10": 1, "energy_eV": {"r²SCAN+rVV10": 4.0, "RPBE": 2.33, "rev-vdW-DF2": 3.33}, "methods_on_the_sign": "they agree", "bonds_cut": {"Ag–Ag": 9, "Ag–H": 4}, "atoms_tried": 1, "largest_move_of_the_rest_Å": 0.64}, {"leaves_as": "AgH(g)", "its_unpaired_electrons_in_r²SCAN+rVV10": 0, "energy_eV": {"r²SCAN+rVV10": 3.41, "RPBE": 1.63, "rev-vdW-DF2": 2.74}, "methods_on_the_sign": "they agree", "bonds_cut": {"Ag–Ag": 9, "Ag–H": 5}, "its_ligands": "It had 1 of its 1 ligand already.", "atoms_tried": 1, "largest_move_of_the_rest_Å": 0.71}], "from_the_starting_surface": [{"leaves_as": "Ag(g)", "its_unpaired_electrons_in_r²SCAN+rVV10": 1, "energy_eV": {"r²SCAN+rVV10": 3.88, "RPBE": 2.57, "rev-vdW-DF2": 3.41}, "methods_on_the_sign": "they agree", "bonds_cut": {"Ag–Ag": 9}, "atoms_tried": 1, "largest_move_of_the_rest_Å": 0.06}]}, "the_modified_layer": {"about": "All in r²SCAN+rVV10, as means over each group. For the surface's own atoms, two numbers are the values before and after the modification. Bonds are judged by distance. A back bond joins two of the starting surface's atoms, other than H and terminal groups, and counts as broken once it's 25% longer or another atom has gone into it. ICOHP (more negative for a stronger covalent bond, and not a bond energy) and the bond order ICOBI come from our DFT code's own, still provisional projection, and compare only between bonds of the same elements. Bader's charges are left out where their basins are in doubt. Löwdin's depend on the projection, and show only trends.", "added_atoms": [{"atoms": "12 H, bonded to 4 Ag, with at least one of those over 0.6 Å above it", "height_over_those_Å": 0.2, "Bader_charge_e": -0.25, "Löwdin_charge_e": -0.42, "H–Ag": {"length_Å": 1.935, "range_Å": [1.91, 2.01], "ICOHP_eV": -1.04, "ICOBI": 0.13}}, {"atoms": "12 H, bonded to 3 Ag", "height_over_those_Å": 0.8, "Bader_charge_e": -0.2, "Löwdin_charge_e": -0.35, "H–Ag": {"length_Å": 1.848, "ICOHP_eV": -1.32, "ICOBI": 0.19}}], "lowest_and_highest_added_atom_over_the_starting_top_Å": [-1.36, 1.46], "mean_distance_to_the_nearest_like_added_atom_Å": {"H": 2.88}, "the_surface's_atoms": [{"atoms": "12 Ag, bonded to 3 H of the added atoms", "rise_Å": 0.06, "Bader_charge_e": [0.02, 0.19], "change_of_Löwdin_charge_e": 0.32, "back_bonds_an_atom": {"before": 12.0, "kept": 9.0, "broken": 3.0}, "kept_back_bonds": {"to": "Ag", "length_Å": [2.88, 2.896], "ICOHP_eV": [-0.61, -0.53], "ICOBI": [0.084, 0.078]}}, {"atoms": "12 Ag, bonded to 4 H of the added atoms", "rise_Å": 0.65, "Bader_charge_e": [-0.02, 0.25], "change_of_Löwdin_charge_e": 0.46, "back_bonds_an_atom": {"before": 9.0, "kept": 6.0, "broken": 3.0}, "kept_back_bonds": {"to": "Ag", "length_Å": [2.883, 2.883], "ICOHP_eV": [-0.67, -0.48], "ICOBI": [0.11, 0.072]}}], "broken_back_bonds_in_the_cell": 36}, "levels_eV": {"work_function_before_and_after": {"r²SCAN+rVV10": [4.5, 5.03], "RPBE": [4.26, 4.71], "rev-vdW-DF2": [4.74, 5.05]}, "its_change": {"r²SCAN+rVV10": 0.53, "RPBE": 0.45, "rev-vdW-DF2": 0.31}}, "other_structures": {"others_that_r²SCAN+rVV10_relaxed_to_within_0.01_to_0.2_eV_a_cell": 1, "some_with_other_sites_or_bonds (which needn't be the next lowest)": [{"r²SCAN+rVV10_energy_above_this_one_eV_a_cell": 0.44, "added_atoms": "13 H bonded to 4 Ag, with at least one of those over 0.6 Å above it; 11 H bonded to 3 Ag. Broken bonds of the surface's own: 31. New ones: 10."}]}, "structure": {"about": "Relaxed in r²SCAN+rVV10, in Cartesian Å, and without its 36 deepest atoms.", "cell": [[9.985, 0.0, 0.0], [-4.993, 8.648, 0.0], [0.0, 0.0, 29.0]], "added": ["H 0.84 7.22 12.85", "H -1.66 5.78 12.85", "H 3.33 0.02 12.85", "H 0.84 4.34 12.85", "H -1.65 2.90 12.85", "H 5.83 1.45 12.85", "H 3.34 2.90 12.85", "H 0.84 1.46 12.85", "H 5.84 4.34 12.85", "H 3.34 5.78 12.85", "H 8.33 0.01 12.85", "H -4.15 7.22 12.84", "H 1.67 5.77 10.04", "H 6.66 0.00 10.04", "H -0.83 4.33 10.04", "H -0.83 7.21 10.04", "H 4.16 1.45 10.04", "H -0.83 1.45 10.04", "H 4.16 4.33 10.04", "H 6.66 2.89 10.04", "H 1.67 2.89 10.04", "H -3.33 5.77 10.04", "H 1.67 0.01 10.04", "H 4.16 7.21 10.04"], "others": ["Ag 6.66 0.01 12.05", "Ag 1.67 5.78 12.05", "Ag 4.17 7.22 12.05", "Ag -0.82 4.34 12.05", "Ag 4.17 1.46 12.05", "Ag 6.67 2.90 12.05", "Ag 1.67 2.90 12.05", "Ag -0.83 7.22 12.04", "Ag 1.67 0.02 12.04", "Ag -3.32 5.78 12.04", "Ag 4.17 4.34 12.04", "Ag -0.82 1.46 12.04", "Ag 0.83 7.21 9.10", "Ag 3.33 0.00 9.10", "Ag 5.83 4.33 9.10", "Ag -1.66 5.77 9.10", "Ag 3.33 5.77 9.10", "Ag -4.16 7.21 9.10", "Ag 5.83 1.44 9.10", "Ag 0.83 1.44 9.10", "Ag 0.83 4.33 9.10", "Ag 8.32 0.00 9.10", "Ag -1.66 2.88 9.10", "Ag 3.33 2.88 9.10"]}, "run_times": ["r²SCAN+rVV10 relaxation of the starting surface in our DFT code, with other functionals' single points (60 atoms): 1,035 s on 16 vCPUs (AMD EPYC).", "r²SCAN+rVV10 relaxations of a gas in our DFT code, with other functionals' single points, 4 runs (1 to 2 atoms): 29 to 164 s each on 8 vCPUs (AMD EPYC).", "r²SCAN+rVV10 relaxations with the treatment undone, in our DFT code (60 atoms): 52 s on 32 vCPUs (AMD EPYC).", "r²SCAN+rVV10 relaxations of the surfaces that products leave behind, in our DFT code, with other functionals' single points, 2 runs (59 to 83 atoms): 558 to 3,746 s each on 32 vCPUs (AMD EPYC, Intel Xeon).", "basin hopping on the learned potentials PET-MAD-XS and PET-MAD-S (1.6), 2 runs (84 atoms): 1,730 to 2,051 s each on 16 vCPUs (Intel Xeon).", "random changes to structures, with no calculation: 6 s on 4 vCPUs (AMD EPYC).", "relaxations with a learned potential, and not DFT, 2 runs (84 atoms): 4 to 40 s each on one shared H100.", "r²SCAN+rVV10 relaxations of a coverage's candidates in our DFT code, with other functionals' single points (84 atoms): 3,292 s on 32 vCPUs (AMD EPYC)."]}